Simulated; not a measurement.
{"formula": "SrNiBi3", "space_group": "Pmn2_1", "property": "orbital make-up of the electronic states", "method": {"name": "r²SCAN+rVV10, with Löwdin's projections of the states", "program": "our DFT code", "known_error": "In our tests on 61 crystals, our DFT code and VASP agreed within 0.05 eV on a centre and 1 point on a share nine times in ten, but another choice of orbitals often changes a share by 10 to 60% of itself, and typically moves a centre by 0.1 eV, or by 0.3 for an early metal's d and 0.7 for a metal's p."}, "notes": ["Our DFT code projects the states on free atoms' orbitals, made orthogonal by Löwdin's method, and our own script averages over energy, so counts and shares are approximate.", "A shell's centre is the mean energy of the middle 80% of its filled states, over all its element's atoms, and its marks are the means around their 10% and 90% points. Its count includes its share of the bonds, so a formally empty shell has one too.", "Energies are from the Fermi level, and states are counted down to −12 eV, or −17 for Bi 6s and Bi 6p. A shell may have gaps between its marks, so its centre is a mean and needn't be a level. Weight in a distant band can pull a mark far out, and the centre too.", "Densities of states are of both spins, and are converged to about 5%, except beside narrow peaks and in dips. Those at the Fermi level are averaged over about 0.1 eV, so beside a steep edge they take in its tail.", "The rest of the states lies in shells that aren't named, such as most elements' outer s, or in no orbital, as between the atoms. Most metals' empty p shells aren't projected on, so their neighbours' counts and shares take in part of that weight.", "The empty d shell of Sr is projected on for the shares, and not for the counts.", "The d shell of Sr is wide enough to take in part of the neighbours' states, so its weight at the Fermi level can be too high.", "These states are calculated without spin–orbit coupling, which would split Bi 6p."], "structure": {"cell": {"a": 6.941, "b": 6.379, "c": 6.279}, "sites": [["Sr", "2a", 0, 0.1437, 0], ["Ni", "2a", 0, 0.5984, 0.2535], ["Bi", "2a", 0, 0.8857, 0.5398], ["Bi", "4b", 0.2443, 0.3452, 0.453]], "relaxed_in": "r²SCAN+rVV10", "starting_structure": "a calculated one from the Alexandria database"}, "values": {"filled_shells": {"Ni 3d": {"electrons_per_atom": 9.0, "centre_eV": -1.96, "lower_mark_eV": -3.1, "upper_mark_eV": -0.9}, "Bi 6s": {"electrons_per_atom": 1.9, "centre_eV": -11.11, "lower_mark_eV": -12.4, "upper_mark_eV": -7.0}, "Bi 6p": {"electrons_per_atom": 3.6, "centre_eV": -2.87, "lower_mark_eV": -5.4, "upper_mark_eV": -0.7}}, "states_at_the_fermi_level_per_eV_per_atom": 0.51, "mean_states_per_eV_per_atom_in_ranges_from_the_fermi_level": {"−1.5 to 0 eV": 0.66, "−0.3 to 0 eV": 0.61, "0 to 0.3 eV": 0.41, "0 to 1.5 eV": 0.49}, "shares_at_the_fermi_level_percent": {"Bi 6p": 57, "Ni 3d": 22, "Sr 4d": 9, "Bi 6s": 6, "the rest": 6}, "states_at_the_fermi_level_per_eV_per_atom_of_its_element": {"Sr 4d": 0.22, "Ni 3d": 0.58, "Bi 6s": 0.05, "Bi 6p": 0.49}}, "ground_state": {"method": "r²SCAN+rVV10", "program": "our DFT code", "energy_above_hull_meV_per_atom": 79, "magnetic_order": "none"}, "notes_on_the_results": {"notes": ["Within 1.5 eV of the Fermi level the density of states, per eV and atom and averaged over about 0.1 eV, is highest (1.28) at the lower end of that range. Within 1.5 eV of the Fermi level it is lowest (0.38) at +0.15 eV."]}, "run_times": {"this_property": ["Our DFT code, r²SCAN+rVV10 single point with density of states, 2 runs (10 atoms, 180 k-points, 1,210-point k-mesh for the density of states): 60 to 64 s each on 16 vCPUs (AMD EPYC).", "Of these, the runs added for the analysis of the shells (methods run: r²SCAN+rVV10) used 17 vCPU-minutes.", "Of these, the runs added for the analysis of the Fermi level (methods run: r²SCAN+rVV10) used 16 vCPU-minutes.", "A calculation may also rest on runs that weren't added for it."]}}